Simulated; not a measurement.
{"formula": "KAg5S3", "space_group": "P-62c", "property": "point defect", "of": {"defect": "Cd on Ag's site", "site": ["Ag", "6h", 0.3574, 0.3579, 0.25]}, "method": {"name": "HSE06 supercell at one k-point, with the atoms held where r²SCAN left them after a search in PBEsol, and corrected for its size", "program": "VASP 6.6.1, with our DFT code for the band gap and the permittivities, and pydefect 0.10.1 for the correction"}, "notes": ["Only the nearest neighbours are listed, so longer bonds may be left out.", "A shallow level's depth isn't the hybrid's own, since the model takes its mass and permittivity from the study in r²SCAN.", "The remaining notes are on the crystal's structure and ground state.", "r²SCAN puts Cu's and Ag's filled d levels too high, so such a compound's gap is typically 0.6 to 1.1 eV too narrow, and can close."], "caution": "Some of these results are doubtful; see the notes after them.", "structure": {"cell": {"a": 13.358, "c": 7.929}, "sites": [["K", "2a", 0, 0, 0], ["K", "4f", "1/3", "2/3", 0.0006], ["Ag", "6g", 0.475, 0, 0], ["Ag", "6h", 0.3085, 0.0036, 0.25], ["Ag", "6h", 0.3574, 0.3579, 0.25], ["Ag", "12i", 0.1541, 0.8208, 0.0004], ["S", "6h", 0.0895, 0.8728, 0.25], ["S", "6h", 0.1167, 0.5397, 0.25], ["S", "6h", 0.449, 0.2239, 0.25]], "relaxed_in": "r²SCAN", "starting_structure": "a measured one from the Crystallography Open Database"}, "values": {"host_band_gap_eV": 1.21, "stable_charges": [1, 0], "transition_levels": [{"charges": "+1/0", "above_valence_band_eV": 1.18, "below_conduction_band_eV": 0.03, "kind": "shallow donor"}]}, "ground_state": {"method": "r²SCAN", "program": "our DFT code", "energy_above_hull_meV_per_atom": 0, "magnetic_order": "none"}, "notes_on_the_results": {"notes": ["Charges from +1 to −1 were calculated, in a supercell of 108 atoms whose images lie 13.4 Å apart. There, at one mean-value k-point, away from Γ, VASP relaxed 14 defect structures with PBEsol, and then, with r²SCAN, the best at each charge that the defect held. A relaxation stops, often at its first step in the second functional, once it is predicted to gain under 4 meV more in the first or 8 meV in the second, and that gain is counted. One that runs out of steps may have up to 50 meV left. The size correction (after Kumagai and Oba) uses a static permittivity of 8.8 to 10.4 by axis. Of three sites it is on the one that is lowest at a charge of +1, by 0.00 and 0.23 eV in PBEsol. Its other charges were started only there, and on another site its levels may differ. Of the four sites that Ag has, only three were calculated.", "VASP then ran HSE06 on two of the defect's structures and on the perfect cell, with the atoms held. Those are the states that were stable in r²SCAN or might become so, and the hybrid hasn't tested any other charge. The valence-band top is the perfect cell's highest level, moved by r²SCAN's step from its k-point to the true top, and the gap of 1.2 eV is HSE06's by our DFT code.", "As the Fermi level rises through the gap, the defect's charge goes from +1 to 0. (+1/0) is shallow: no deeper state of its electron was found, and a hydrogen-like model with a calculated band mass of 0.18 free-electron masses binds it by roughly 0.026 eV. No negative state was found to be stable in the gap.", "Counting from the valence-band top, the study from r²SCAN's energies, in the same gap, has (+1/0) shallow, about 0.026 eV from the conduction-band bottom by a hydrogen-like model.", "At a charge of +1, it has 3 S at 2.50 to 2.58 Å and 6 Ag at 3.07 to 3.17 Å, where Ag had 3 S at 2.54 to 2.69 Å and 6 Ag at 2.99 Å.", "In HSE06 some of the charge is in a band at a charge of 0, so that state is left out.", "At a charge of −1 the extra electrons spread widely from each of the search's usual starting structures that settled in PBEsol, whose conduction band lies too low. So four distorted starting structures were relaxed again at a k-point where that band lies 0.57 eV higher. None gave a settled structure with those electrons localised in the gap. A DX centre isn't ruled out.", "These further numbers aren't settled. A state at a charge of 0 isn't counted, since some of the charge is in a band. If it is counted, then by HSE06's own states, at +1 and 0, (+1/0) lies 0.48 eV inside the conduction band. The energy of so spread an electron depends on the cell. At its one k-point, the perfect crystal's lowest empty level lies 0.64 eV above the conduction-band bottom, and the electron gains up to 0.05 eV by exchange with itself."], "on_the_method": {"known_error": "Twenty donors' levels were 0.13 eV from measured ones on average, but the eight deeper than 0.1 eV were 0.3 off and the worst 1.2."}}, "run_times": {"this_property": ["Our DFT code, r²SCAN single point (54 atoms, 12 k-points): 67 s on 4 vCPUs (Intel Xeon).", "Our DFT code, HSE06 single point, 2 runs (54 atoms, 12 k-points): 7.3 to 8.2 min each on 32 vCPUs (Intel Xeon).", "Our DFT code, r²SCAN single point with band energies (54 atoms, 36 k-points, bands at 4 k-points): 53 s on 16 vCPUs (Intel Xeon).", "Our DFT code, r²SCAN DFPT Γ-point phonons, permittivity and Born charges with their ground state (54 atoms, 36 k-points, 96-point k-mesh for the density and further k-points of its own for the field's response): 31 min on 16 vCPUs (Intel Xeon).", "pydefect, finite-size charge corrections, 14 runs: 1 to 4 s each on 4 vCPUs, summing to 38 s.", "Its runs, timed or not, include those on the perfect crystal, and the semilocal search for the defect's structures."]}}